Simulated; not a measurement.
{"formula": "Cs2NaBiCl6", "space_group": "Fm-3m", "property": "refractive index and optical absorption", "method": {"name": "r²SCAN+rVV10 by independent particles, moved to HSE06's gap, without excitons, local fields, phonons or spin–orbit coupling", "program": "dft", "known_error": "In our tests on 54 crystals with direct gaps over 1.2 eV, it missed the refractive index measured below the gap by 3% on average, while Abbe numbers were about a quarter too high, and absorption near the edge was often only half the measured."}, "notes": ["The onsets share the error of HSE06's gap. In our tests on 56 compounds of Tl, Pb or Bi, HSE06 without spin–orbit coupling missed the measured gap by 0.5 eV on average, and was usually too wide.", "The remaining notes are on the crystal's structure and ground state.", "Without spin–orbit coupling, the gap in r²SCAN+rVV10 of a compound of Pb, Bi or Po can be far wider than the real one, as it is in PbTe and Bi₂Te₃.", "With spin–orbit coupling a gap in r²SCAN+rVV10 is usually too narrow, so it needn't be nearer the real one than the gap without."], "caution": "Some of these results are doubtful; see the notes after them.", "values": {"refractive_index_at_long_wavelengths": 1.8, "electronic_permittivity": 3.26, "refractive_index_at_589_nm": 1.85, "abbe_number": 26, "onset_of_direct_absorption_at_1_per_μm_eV": 4.87, "onset_above_band_gap_eV": 0.18, "onset_of_direct_absorption_at_10_per_μm_eV": 4.97, "direct_absorption_at_589_nm_per_μm": 0, "efficiency_of_an_ideal_solar_cell_0.5_μm_thick_by_direct_absorption_percent": 0.0}, "structure": {"cell": {"a": 10.767}, "sites": [["Cs", "8c", 0.25, 0.25, 0.25], ["Na", "4a", 0, 0, 0], ["Bi", "4b", 0.5, 0.5, 0.5], ["Cl", "24e", 0.2502, 0, 0]], "relaxed_in": "r²SCAN+rVV10", "starting_structure": "a measured one from the Crystallography Open Database"}, "measured": ["The measured optical gap is 3.4 eV, below an exciton's absorption peak at 325 nm, at an unstated temperature, by optical absorption, on a film, taken here to be of the form with space group Fm-3m (Tran et al., Inorganic Chemistry, 2024).", "A measured optical gap includes the effect of vibrations, which usually narrow it, by as much as 1 eV in the widest gaps. The exciton's binding lowers it too, and only some calculations include that. It can lie above a calculated one where the gap is indirect or forbidden, or where it is read from a Tauc plot, which depends on the kind of transition that is assumed."], "ground_state": {"method": "r²SCAN+rVV10", "program": "dft", "energy_above_hull_meV_per_atom": 0, "magnetic_order": "none"}, "notes_on_the_results": {"notes": ["Every transition is moved up by 0.52 eV, which makes the least direct gap 4.87 eV, as in HSE06. The band gap in HSE06 is 4.69 eV, and without phonons nothing is absorbed between the two.", "The transition across r²SCAN+rVV10's least direct gap, at L, is allowed: its Kane energy 2|p|²/m is 1.91 eV, as a mean over polarisations.", "Up to 12 eV, the mean ε₂, smoothed, has peaks of 5.9 at 5.7 eV, 4.6 at 6.8 eV and 3.8 at 9.1 eV.", "Spin–orbit coupling, which is left out, narrows the least direct gap by 0.83 eV, and may move the onsets by as much."]}, "run_times": {"this_property": ["HSE06 single point with band energies (10 atoms, 16 k-points, bands at 2 k-points): 7 s on 16 vCPUs (AMD EPYC).", "r²SCAN+rVV10 single point with independent-particle optics, 2 runs (10 atoms, 4×4×4 k-mesh): 9 s (1 k-point for the optics, 27 empty bands) and 2.1 min (55 empty bands) on 4 vCPUs (AMD EPYC).", "Together these used 11 vCPU-minutes."]}}